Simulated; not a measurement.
{"formula": "KCeCdSe3", "space_group": "Cmcm", "property": "altermagnetism and spin splitting", "method": {"name": "r²SCAN+rVV10", "program": "dft", "known_error": "Its classing of a given order agreed with a second analysis for all 137 antiferromagnets in our tests, so it is as sure as the calculated order and structure."}, "notes": ["These values belong to the calculated collinear order, which may well not be the real one, and another order would have others.", "The remaining notes are on the crystal's structure and ground state.", "r²SCAN leaves the 4f electron of trivalent Ce at the Fermi level, which can make an insulator a metal. A partly filled 4f shell has several states in r²SCAN, and a calculation can end in one that is up to 0.1 eV per atom above the lowest.", "r²SCAN+rVV10 can choose the wrong magnetic order, or give one to a crystal that really has none."], "caution": "Some of these results are doubtful; see the notes after them.", "values": {"is_altermagnet": false, "largest_spin_moment_within_a_sphere_μB": 1.02, "best_other_order_less_best_altermagnet_meV_per_magnetic_atom": -0.3}, "structure": {"cell": {"a": 4.357, "b": 14.429, "c": 11.402}, "sites": [["K", "4c", 0, 0.2517, 0.25], ["Ce", "4a", 0, 0, 0], ["Cd", "4c", 0, 0.5356, 0.25], ["Se", "4c", 0, 0.9258, 0.25], ["Se", "8f", 0, 0.3661, 0.5589]], "relaxed_in": "r²SCAN+rVV10", "starting_structure": "a calculated one from the Open Quantum Materials Database"}, "ground_state": {"method": "r²SCAN+rVV10", "program": "dft", "energy_above_hull_meV_per_atom": 33, "magnetic_order": "antiferromagnetic", "kind_of_order_is_decided_in_this_method": false}, "notes_on_the_results": {"notes": ["In the calculated order, spins are opposed in all of the Ce–Ce pairs at 4.36 Å and in all at 5.70 Å. The real crystal's pattern can be another.", "It isn't an altermagnet, since a translation takes one spin's atoms to the other's, which makes the two spins' bands the same at every k-point. Of the orders that were searched, the best altermagnet lies within 0.5 meV per Ce of it, which is too close to rank. That compares the best order of each sort on the structure and k-points of the search's rougher runs, and so leaves out what each gains by relaxing.", "The remaining notes are on the crystal's structure and ground state.", "The magnetic order is undecided, since the lowest states are too close to rank with confidence.", "The gap depends on the order: in r²SCAN+rVV10 and on the same k-points, another state, with a net moment of 1.0 μB per formula unit, has a gap that is 0.12 eV narrower.", "Beside the open 4f shell of trivalent Ce, the gap in r²SCAN+rVV10 usually opens at the 4f levels, and one of this size was typically a third of HSE06's in our tests."]}}